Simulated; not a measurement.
{"formula": "RhSbP", "space_group": "P2_1/c", "property": "quasiparticle band gap", "method": {"name": "G₀W₀ from r²SCAN with the DFT code's correction for the incomplete basis, without phonons or spin–orbit coupling, but for the values that name the coupling", "program": "The DFT code, with the basis correction from", "known_error": "In our tests on 13 compounds of Ru, Pd, Os, Ir or Pt, G₀W₀ from r²SCAN with the basis correction and the self-energy's diagonal alone missed 8 measured band gaps by 0.1 eV on average (by 13% in the median) and by 0.3 at worst, and was too wide in 5 and too narrow in 3. It lay from 0.12 eV below to 0.54 eV above the 5 measured optical gaps, which excitons can lower, and differed from them by 10% in the median. Spin–orbit coupling was included in those tests. No compound of Rh was in those tests."}, "notes": ["For the gap with spin–orbit coupling, each band edge is moved as the coupling moves it in r²SCAN.", "Coordinates of k are in the reciprocal axes of the conventional cell."], "caution": "Some of these results are doubtful; see the notes after them.", "structure": {"cell": {"a": 6.239, "b": 6.199, "c": 6.256, "beta": 113.52}, "sites": [["Rh", "4e", 0.2058, 0.0158, 0.2032], ["Sb", "4e", 0.3421, 0.6237, 0.1402], ["P", "4e", 0.1488, 0.1364, 0.8273]], "relaxed_in": "r²SCAN", "starting_structure": "a calculated one from the Alexandria database"}, "values": {"band_gap_eV": 0.69, "gap_type": "indirect, but nearly direct", "valence_top_at": "near k = (0.41, 0.49, −0.56)", "conduction_bottom_at": "zone-boundary point k = (0.5, 0.5, −0.5)", "least_direct_gap_eV": 0.7, "least_direct_gap_at": "near k = (0.42, 0.48, −0.55)", "numerical_error_eV": 0.26, "quasiparticle_weight_at_valence_top": 0.78, "quasiparticle_weight_at_conduction_bottom": 0.77, "gap_between_the_same_states_in_r²SCAN_eV": 0.57, "gap_between_the_same_states_with_bare_exchange_eV": 3.6, "band_gap_with_spin_orbit_eV": 0.61, "least_direct_gap_with_spin_orbit_eV": 0.65}, "ground_state": {"method": "r²SCAN", "program": "dft", "energy_above_hull_meV_per_atom": 0, "band_gap_eV": 0.54, "band_gap_with_spin_orbit_eV": 0.5, "magnetic_order": "none"}, "notes_on_the_results": {"notes": ["At their nearest, the two edges' k-points lie 0.14 Å⁻¹ apart.", "Other k-points, in another valley or along a flat band, lie so near an edge in energy that whether the gap is direct is too close to tell. Taken at face value, the valence band is 0.10 eV lower at a point near k = (0.45, 0, −0.34) than at a point near k = (0.41, 0.49, −0.56), and the conduction band is 0.02 eV higher at the zone-boundary point k = (0.5, 0, 0) than at the zone-boundary point k = (0.5, 0.5, −0.5).", "In r²SCAN the conduction-band bottom is at the zone-boundary point k = (0.5, 0, 0), where G₀W₀'s band is too near its own bottom to tell which is lower.", "On 64 k-points, with the screening and the empty bands cut off at 100 eV, G₀W₀'s gap is an unconverged 0.97 eV between the final edge states. Extrapolating the mesh, from 32 and 64 points, changes that by −0.01 eV. The DFT code's own correction for the incomplete basis, taken from two further runs on that finer mesh, one without it and one with it and with the program's own choice of bands and screening cutoff, changes it by −0.27 eV. An edge lies between the mesh's points, where the correction is interpolated. The numerical error is about ±0.26 eV, mostly from the basis. The basis's share of that error isn't measured for this crystal, but is taken as 40% of the correction, and at least 0.25 eV.", "The compact d levels of Rh converge very slowly with the basis in GW, so where they form a band edge, the gap rests on the DFT code's correction for that basis, and may be off by a few tenths of an eV. Its accuracy isn't established for Rh, where the error may be larger.", "As is usual, this G₀W₀ takes only the self-energy's diagonal, and linearises the quasiparticle equation. The weights Z are from the runs without the basis correction.", "The DFT code gives the quasiparticle levels and their correction for the basis, and our own scripts extrapolate them in k-points and interpolate them onto a denser mesh of k-points."]}, "run_times": {"this_property": ["G₀W₀@r²SCAN quasiparticle energies with their ground state (12 atoms, 32 k-points, 578 bands, 100 eV screening cutoff): 21 s on 16 vCPUs (AMD EPYC).", "G₀W₀@r²SCAN quasiparticle energies with their ground state (12 atoms, 64 k-points, 578 bands, 100 eV screening cutoff): 29 s on 60 vCPUs (Intel Xeon).", "r²SCAN single point with band energies, 2 runs (12 atoms, 5×5×5 k-mesh): 15 s (bands at 22 k-points) and 15 s (bands at 4 k-points) on 4 vCPUs (AMD EPYC).", "G₀W₀@r²SCAN quasiparticle energies without the basis correction, with their ground state (12 atoms, 64 k-points, 578 bands, 100 eV screening cutoff): 2.6 min on 4 vCPUs (Intel Xeon).", "G₀W₀@r²SCAN quasiparticle energies with the basis correction, with their ground state (12 atoms, 64 k-points, 379 bands, 100 eV screening cutoff): 3.1 min on 4 vCPUs (Intel Xeon).", "r²SCAN+SOC single point with band energies (12 atoms, 72 k-points, with a search for the band edges over many further k-points): 25 s on 16 vCPUs (AMD EPYC).", "Together these used 66 vCPU-minutes."]}}